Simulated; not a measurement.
{"formula": "Sr2SiS4", "space_group": "P2_1/m", "property": "electric field gradients and quadrupole couplings", "method": {"name": "r²SCAN", "program": "dft", "known_error": "In our tests on 74 crystals, 83 quadrupole couplings of various elements lay typically 10% from the measured ones, and within 25% four times in five, though small ones can be far off."}, "notes": ["The gradients are for atoms at rest. Vzz is the tensor's principal value of largest size. A coupling is the size of eQVzz/h, for the isotope's tabulated quadrupole moment Q (Stone, IAEA, INDC(NDS)-0833, 2021). A site's number counts its element's sites in the structure's order.", "The remaining notes are on the crystal's structure and ground state.", "The gap in r²SCAN is typically 20 to 30% too narrow, by our tests."], "caution": "The crystal's structure or ground state is in some doubt; see the notes after the results.", "structure": {"cell": {"a": 6.605, "b": 6.658, "c": 8.256, "beta": 108.23}, "sites": [["Sr", "2e", 0.2163, 0.25, 0.0485], ["Sr", "2e", 0.2749, 0.25, 0.5706], ["Si", "2e", 0.7787, 0.25, 0.2031], ["S", "2e", 0.583, 0.25, 0.3647], ["S", "2e", 0.6129, 0.25, 0.938], ["S", "4f", 0.0103, 0.5016, 0.7373]], "relaxed_in": "r²SCAN", "starting_structure": "a calculated one from the Materials Project"}, "values": {"sites": {"Sr1": {"Vzz_1e21_V_per_m2": -4.35, "asymmetry": 0.58, "isotope": "87Sr", "quadrupole_coupling_size_MHz": 32.1, "highest_NQR_line_MHz": 5.2}, "Sr2": {"Vzz_1e21_V_per_m2": -2.38, "asymmetry": 0.59, "isotope": "87Sr", "quadrupole_coupling_size_MHz": 17.6, "highest_NQR_line_MHz": 2.85}, "Si": {"Vzz_1e21_V_per_m2": 0.36, "asymmetry": 0.36}, "S1": {"Vzz_1e21_V_per_m2": 10.4, "asymmetry": 0.31, "Vzz_axis": "towards a neighbouring Si", "isotope": "33S", "quadrupole_coupling_size_MHz": 17.5, "highest_NQR_line_MHz": 8.89}, "S2": {"Vzz_1e21_V_per_m2": 10.7, "asymmetry": 0.11, "Vzz_axis": "towards a neighbouring Si", "isotope": "33S", "quadrupole_coupling_size_MHz": 18.0, "highest_NQR_line_MHz": 9.0}, "S3": {"Vzz_1e21_V_per_m2": 8.94, "asymmetry": 0.07, "Vzz_axis": "towards a neighbouring Si", "isotope": "33S", "quadrupole_coupling_size_MHz": 15.0, "highest_NQR_line_MHz": 7.51}}}, "ground_state": {"method": "r²SCAN", "program": "dft", "energy_above_hull_meV_per_atom": 0, "magnetic_order": "none"}, "notes_on_the_results": {"notes": ["By Löwdin's projections, S1's p orbital along the axis of Vzz holds 1.38 electrons, and the two across it 1.70 each on average; S2's p orbital along the axis of Vzz holds 1.38 electrons, and the two across it 1.70 each on average; S3's p orbital along the axis of Vzz holds 1.38 electrons, and the two across it 1.67 each on average. These counts move charge from anions to cations, so they compare only between sites with like neighbours, and to about 0.03 electron. They can explain a change of tens of percent in a gradient, but no smaller one.", "The remaining notes are on the crystal's structure and ground state.", "Learned potentials relaxed some other structures of this formula and put them higher, and DFT didn't calculate them, so one may still be lower."]}, "run_times": {"this_property": ["r²SCAN single point with electric field gradients (14 atoms, 120 k-points): 3 s on 16 vCPUs (AMD EPYC).", "r²SCAN single point (14 atoms, 120 k-points): 4 s on 16 vCPUs (AMD EPYC).", "Together these used 1.9 vCPU-minutes."]}}